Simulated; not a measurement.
{"formula": "K3PO4", "space_group": "Pnma", "property": "lattice thermal conductivity", "of": {"temperature_K": 300}, "method": {"name": "the phonons' Boltzmann equation with three-phonon, four-phonon and isotope scattering, and wave-like tunnelling between branches, on forces from r²SCAN", "program": "The DFT code, phono3py 4.13 and FourPhonon 1.3, with our own scripts for the force constants", "known_error": "In our tests near 300 K, some in PBEsol, crystals that were too anharmonic for this method or had imaginary modes came out at 0.3 to 4 times the measured value."}, "notes": ["The crystal is taken as perfectly ordered, and any mixing of its elements on one kind of site, as in a solid solution, would usually lower the conductivity, and greatly if their masses differ widely.", "An element's sites are numbered in the order in which the structure lists them.", "Wavevectors q are in the reciprocal axes of the conventional cell.", "The remaining notes are on the crystal's structure and ground state.", "The gap in r²SCAN is typically 20 to 30% too narrow, by our tests."], "caution": "Some of these results are doubtful; see the notes after them.", "structure": {"cell": {"a": 11.17, "b": 8.066, "c": 5.95}, "sites": [["K", "4c", 0.0686, 0.25, 0.1349], ["K", "8d", 0.1438, 0.0079, 0.6955], ["P", "4c", 0.385, 0.25, 0.7837], ["O", "4c", 0.2675, 0.25, 0.9227], ["O", "4c", 0.4922, 0.25, 0.9506], ["O", "8d", 0.1096, 0.5922, 0.1359]], "relaxed_in": "r²SCAN", "starting_structure": "a calculated one from the Materials Project"}, "values": {"conductivity_W_per_m_K": null}, "ground_state": {"method": "r²SCAN", "program": "dft", "energy_above_hull_meV_per_atom": 0, "magnetic_order": "none"}, "notes_on_the_results": {"notes": ["The conductivity isn't settled, since the calculation gives its phonons a mean width of 8.6% of their frequencies, which is too wide for the method, whose limit is 8%. That width may be the method's error, since the crystal has stiff bonds, with phonons up to 1069 cm⁻¹, and where such bonds swing, as in a molecular ion, this method can overstate four-phonon scattering. Without four-phonon scattering, whose calculated rates are unsure once they are so high, the mean width would be 3.6%. The fitted force constants give no imaginary phonon.", "The solution itself came to 0.97 W/(m K), as a mean over directions. That and the figures below may be far off, and count as no values. In our tests, crystals that were too anharmonic mostly came out at 0.4 to 0.9 times their measured conductivities, but CuI at 4 times. The force constants were fitted to the forces in 46 randomly displaced supercells, with Born charges found by perturbation theory with r²SCAN.", "By direction, the solution came to 1.08 W/(m K) along a, 0.87 along b and 0.95 along c.", "The heat capacity is 1.89 MJ/(m³ K). In displacements as large as classical thermal motion's, the cubic forces are 17% of the harmonic ones. The strongest bonds set that figure, which says little of a loosely held atom. Over all the modes, most of which carry little heat, the phonons' widths are on average 8.6% of their frequencies, and would be 3.6% without four-phonon scattering. Four-phonon collisions make 24% of the scattering of those that carry the heat.", "Half of the heat is carried by phonons below 51 cm⁻¹, and nine tenths below 157, in a spectrum that reaches 1069 and whose widest gap runs from 572 to 916. Half is carried by free paths of over 7.1 nm, in modes that hold 0.56% of the heat capacity. Half is carried by phonons that are faster than 2.7 km/s, and half by those that live longer than 2.4 ps. These medians follow whichever modes still carry the heat, so more scattering can raise them.", "By frequency, in steps of 25 cm⁻¹ from zero, the shares of the heat are 16, 33, 24, 7, 5, 4, 3, 2 and 2%, with 4% above 225. By branch, counted from the lowest at each wavevector, the first 6 carry 27, 19, 20, 1, 2 and 1%, and the other 90 together 29%.", "These are the 8 modes with the largest shares of the heat on this mesh of 175 wavevectors, each with its number of equivalent wavevectors, its frequency, speed and lifetime, and their joint share: branch 3 at q = (1/5, 0, 1/7), ×4, 52 cm⁻¹, 4.9 km/s, 3.9 ps, 5.1%; branch 1 at q = (1/5, 0, 0), ×2, 17 cm⁻¹, 2.9 km/s, 27 ps, 5.1%; branch 1 at q = (0, 0, 1/7), ×2, 23 cm⁻¹, 2.8 km/s, 17 ps, 4.7%; branch 3 at q = (1/5, 0, 0), ×2, 30 cm⁻¹, 4.9 km/s, 8.1 ps, 4.3%; branch 3 at q = (1/5, 1/5, 0), ×4, 53 cm⁻¹, 4.9 km/s, 2.4 ps, 3.1%; branch 2 at q = (1/5, 0, 0), ×2, 20 cm⁻¹, 3.2 km/s, 9.9 ps, 2.3%; branch 2 at q = (1/5, 1/5, 0), ×4, 30 cm⁻¹, 2.8 km/s, 4.9 ps, 2.1%; branch 3 at q = (0, 0, 1/7), ×2, 40 cm⁻¹, 4.8 km/s, 2.7 ps, 2.1%. The modes nearest Γ also stand for the longer waves that the mesh misses, so their shares, and those of the lowest frequencies, depend on the mesh. The four-phonon rates are sampled at random, so the lifetime and share of a mode that is scattered mostly that way can be far off.", "It would be 26% higher without four-phonon scattering, the same with one isotope of each element, and the same by relaxation times, which treat every collision as resisting the flow. Tunnelling between modes gives 46% of it, or 0.44 W/(m K), which is left out of the shares of the heat above. Our own correction for the longest sound waves, which phono3py's mesh samples poorly, gives 9% of the conductivity. In grains of 100 nm, whose walls scatter every phonon, it is 0.90 W/(m K), or 93% as much. That includes 0.44 W/(m K) of tunnelling, which was calculated again with the walls' scattering added to the modes' widths. Of the heat in those grains, tunnelling aside, half is carried below 52 cm⁻¹ and nine tenths below 170, and the lowest three branches carry 62%. With tunnelling, the conductivity within such a grain is 0.98 W/(m K) along a, 0.84 along b and 0.88 along c. Tunnelling isn't calculated again for the mean values without four-phonon scattering and with one isotope of each element, but is held at 0.44 W/(m K).", "By the fitted force constants, the lowest optical mode at Γ is 63 cm⁻¹, with 68% of its kinetic energy on K (41% on K2 and 26% on K1) and 32% on O (24% on O3); and the lowest mode of the waves that double the cell, at q = (1/2, 0, 0), is 43 cm⁻¹, moving the atoms mostly along c, with 56% of its kinetic energy on K (36% on K2 and 20% on K1), 30% on O (15% on O3) and 14% on P. A mode can be low because its atoms are heavy, so these shares needn't show which atom is held most loosely.", "At 300 K its phonons are strongly damped. Heat then also shifts their frequencies, which is left out, and can change the value by a third or more. The widths and the four-phonon share may be too high, and the conductivity too low, since the crystal has stiff bonds, with phonons up to 1069 cm⁻¹, and where such bonds swing, as in a molecular ion, this method can overstate four-phonon scattering.", "A separate calculation of its harmonic spectrum, by frozen waves, found no imaginary mode at its own wavevectors."]}, "run_times": {"this_property": ["Drawing of randomly displaced supercells: 4 s on 4 vCPUs (AMD EPYC).", "r²SCAN single point, 50 runs: from 9 s (96 atoms, 2 k-points) to 73 s (160 atoms, 6 k-points) on 16 vCPUs (AMD EPYC), summing to 20 min.", "r²SCAN DFPT permittivity and Born charges with their ground state (32 atoms, 16 k-points, further k-points of its own for the field's response): 24 s on 16 vCPUs (AMD EPYC).", "phono3py and FourPhonon, phonon Boltzmann transport with three-phonon scattering and randomly sampled four-phonon processes, after a fit of force constants to given forces (32 atoms, 175 three-phonon q-points): 6.8 min on 16 vCPUs (AMD EPYC).", "Together these used 7.1 vCPU-hours."]}}